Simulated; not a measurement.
{"formula": "LaPtCuGa5", "space_group": "Imm2", "property": "electric field gradients and quadrupole couplings", "method": {"name": "r²SCAN", "program": "dft", "known_error": "These runs use's own PAW data, which differ from the ground state's."}, "notes": ["The gradients are for atoms at rest. Vzz is the tensor's principal value of largest size. A coupling is the size of eQVzz/h, for the isotope's tabulated quadrupole moment Q (Stone, IAEA, INDC(NDS)-0833, 2021). A site's number counts its element's sites in the structure's order.", "Spin–orbit coupling is left out, which can move the gradients at and beside Pt. In our tests it moved some heavy elements' by next to nothing, and Bi's in Bi₂Se₃ by over half.", "We haven't compared a gradient at Pt with measurement, so the known error doesn't cover it."], "caution": "Some of these results are doubtful; see the notes after them.", "values": {"sites": {"La": {"Vzz_1e21_V_per_m2": 9.31, "asymmetry": 0.3, "isotope": "139La", "quadrupole_coupling_size_MHz": 46.4, "highest_NQR_line_MHz": 9.85}, "Pt": {"Vzz_1e21_V_per_m2": 3.62, "asymmetry": 0.25, "Vzz_axis": "along b"}, "Cu": {"Vzz_1e21_V_per_m2": 1.91, "asymmetry": 0.09, "isotope": "63Cu", "quadrupole_coupling_size_MHz": 10.2, "highest_NQR_line_MHz": 5.09}, "Ga1": {"Vzz_1e21_V_per_m2": -10.1, "asymmetry": 0.39, "isotope": "69Ga", "quadrupole_coupling_size_MHz": 41.8, "highest_NQR_line_MHz": 21.5}, "Ga2": {"Vzz_1e21_V_per_m2": -5.61, "asymmetry": 0.15, "isotope": "69Ga", "quadrupole_coupling_size_MHz": 23.2, "highest_NQR_line_MHz": 11.6}, "Ga3": {"Vzz_1e21_V_per_m2": -6.4, "asymmetry": 0.92, "isotope": "69Ga", "quadrupole_coupling_size_MHz": 26.5, "highest_NQR_line_MHz": 15.0}}}, "structure": {"cell": {"a": 4.123, "b": 7.082, "c": 9.894}, "sites": [["La", "2a", 0, 0, 0], ["Pt", "2b", 0, 0.5, 0.2323], ["Cu", "2b", 0, 0.5, 0.7501], ["Ga", "2b", 0, 0.5, 0.986], ["Ga", "4d", 0, 0.1887, 0.3508], ["Ga", "4d", 0, 0.1934, 0.6433]], "relaxed_in": "r²SCAN", "starting_structure": "a calculated one from the Open Quantum Materials Database"}, "ground_state": {"method": "r²SCAN", "program": "dft", "energy_above_hull_meV_per_atom": 65, "magnetic_order": "none"}, "notes_on_the_results": {"notes": ["By Löwdin's projections in the DFT code, Pt's d orbitals hold 8.97 electrons, and dxy + dx²−y² − (dxz + dyz)/2 − dz² is +0.01, with z along the axis of Vzz. These counts move charge from anions to cations, so they compare only between sites with like neighbours, and to about 0.03 electron. A positive imbalance makes Vzz more positive, but uneven p orbitals, which aren't counted, often outweigh it.", "The gradient at Pt is what is left of large parts that cancel.", "At La, Cu, Ga1, Ga2 and Ga3, a coarser mesh of k-points may change the gradient by up to a quarter, or by 0.04 × 10²¹ V/m² where it is small.", "Where the asymmetry is near 1, Vzz's sign and axis say little."]}, "run_times": {"this_property": ["r²SCAN single point with electric field gradients (8 atoms, 2,880 k-points): 4.0 min on 4 vCPUs (Intel Xeon).", "r²SCAN single point with electric field gradients on a coarser k-mesh as a check (8 atoms, 1,536 k-points): 1.7 min on 4 vCPUs (Intel Xeon).", "r²SCAN single point (8 atoms, 640 k-points): 54 s on 4 vCPUs (AMD EPYC).", "Together these used 26 vCPU-minutes."]}}